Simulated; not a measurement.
{"formula": "VPO4·2H2O", "space_group": "P2_1/c", "property": "band gap", "method": {"name": "HSE06, without phonons or spin–orbit coupling", "program": "dft", "known_error": "In our tests on seven magnetic oxides of Ti or V, HSE06's gap was 0.9 to 2.2 eV wider than the measured one."}, "notes": ["Excitations within a partly filled d shell can absorb light far below this gap.", "The remaining notes are on the crystal's structure and ground state.", "r²SCAN+U can choose the wrong magnetic order, or give one to a crystal that really has none."], "caution": "The crystal's structure or ground state is in some doubt; see the notes after the results.", "values": {"band_gap_eV": 3.11, "gap_type": "direct", "valence_top_at": "Γ", "conduction_bottom_at": "Γ", "least_direct_gap_eV": 3.11, "sizes_of_the_largest_moments_within_atomic_spheres_μB": {"V": 1.55}}, "structure": {"cell": {"a": 5.266, "b": 10.021, "c": 9.81, "beta": 119.1}, "sites": [["V", "4e", 0.1261, 0.1731, 0.2183], ["H", "4e", 0.0979, 0.0374, 0.7435], ["H", "4e", 0.361, 0.1568, 0.5297], ["H", "4e", 0.3628, 0.5606, 0.2918], ["H", "4e", 0.4073, 0.6921, 0.0229], ["P", "4e", 0.2609, 0.6413, 0.6718], ["O", "4e", 0.0511, 0.6713, 0.7367], ["O", "4e", 0.1488, 0.7027, 0.5091], ["O", "4e", 0.1505, 0.5574, 0.243], ["O", "4e", 0.2835, 0.012, 0.1646], ["O", "4e", 0.4056, 0.1458, 0.4437], ["O", "4e", 0.4393, 0.2011, 0.7177]], "relaxed_in": "r²SCAN+U (U = 1 eV on V)", "starting_structure": "a calculated one from the Materials Project"}, "ground_state": {"method": "r²SCAN+U", "program": "dft", "energy_above_hull_meV_per_atom": 5, "band_gap_eV": 1.45, "magnetic_order": "ferromagnetic"}, "notes_on_the_results": {"notes": ["Both edges belong to the majority spin.", "The remaining notes are on the crystal's structure and ground state.", "The crystal's relaxation moved far from the starting structure."]}, "run_times": {"this_property": ["HSE06 single point with band energies (48 atoms, 20 k-points, bands at 6 k-points, spin-polarised): 2.3 min on 16 vCPUs (AMD EPYC)."]}}